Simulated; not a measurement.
{"material": "amorphous Si₄₀Sr₄₀B₂₀ oxide", "family": "silicate glasses and oxynitrides", "design": {"base": "Si", "second": "B", "second_percent": 20, "third": "Sr", "third_percent": 40, "fourth": null, "fourth_percent": 0, "nitrogen": 0}, "nominal_atomic_percent": {"B": 8.0, "O": 60.0, "Si": 16.0, "Sr": 16.0}, "method": "One cell of this glass, which learned potentials quenched from the melt and DFT then relaxed. One cell's values scatter about the glass's. Springs kept the hot anions from pairing. So fast a quench leaves more disorder than a real glass has, and the composition may really crystallise or unmix. VASP then calculated the cells in r²SCAN+rVV10 at one k-point, without spin. A cell counts as relaxed if no force is over 0.15 eV/Å. A learned potential proposes how the ions follow a strain or a field, and directions in which it slides are pinned. That can leave one cell's modulus a fifth too high. The moduli are Voigt's averages, an upper bound. Neighbours are counted within 1.32 times the cation's usual distance to its three nearest anions, and their means are over the cations. The mean bond length averages each kind of bond's median. The formation energy is from the elements' crystals and molecules, whose runs had their own cutoff and k-meshes, with no correction. The electrons' responses are plain r²SCAN's. The spectrum is of independent electrons on a finer mesh, with the empty bands raised by HSE06's shift. Tauc's line is fitted where α is 30,000 to 200,000 per cm, and no gap is given where it ends well below the cells' lowest transitions. The index is at 633 nm, from ε∞ in a finite field, with that spectrum's dispersion.", "check_against_measurements": {"summary": "Against measurements on dense films and bulk glasses of oxides and oxynitrides, this method's mean error, and its root-mean-square error in a change, were: density 1% low and 5% (45 cases); Young's modulus 18% low and 21% (29 cases); index 1% high and 3% (34 cases); dielectric constant κ 3% low and 37% (76 cases); Tauc gap 13% low and 23% (31 cases, and 1 with no value). Over amorphous materials of all sorts, they were 1% high and 2% for 50 bond lengths, and 1% high and 13% for 53 coordination numbers. No formation energy or thermal conductivity was compared.", "properties": {"density": {"bar": "met", "least_change_taken_as_resolved": "12%"}, "Young's modulus": {"bar": "missed, with an error in a change of 21% (23% among films), against a bar of 11% and 64% for predicting no change", "least_change_taken_as_resolved": "26%"}, "refractive index": {"bar": "missed, with an error in a change of 4.1% among films, against a bar of 3.5% and 19% for predicting no change", "least_change_taken_as_resolved": "7%"}, "dielectric constant κ": {"bar": "missed, with an error in a change of 37% (45% among films), against a bar of 15% and 90% for predicting no change", "least_change_taken_as_resolved": "57%"}, "Tauc gap": {"bar": "missed, with an error in a change of 23%, against a bar of 9% and 39% for predicting no change", "least_change_taken_as_resolved": "26%"}, "mean bond length": {"bar": "missed, with an error in a change of 2.7% among films, against a bar of 2% and 22% for predicting no change", "least_change_taken_as_resolved": "4%"}, "mean coordination number": {"bar": "missed, with an error in a change of 13% (15% among films), against a bar of 10% and 69% for predicting no change", "least_change_taken_as_resolved": "17%"}}}, "atoms_in_the_cell": {"B": 8, "O": 60, "Si": 16, "Sr": 16}, "density_g_per_cm3": 3.311, "youngs_modulus_gpa": 64.566, "mean_coordination": 4.95, "mean_bond_length_angstrom": 2.119, "formation_energy_ev_per_atom": -3.074, "static_dielectric_constant": 7.277, "refractive_index": 1.606, "tauc_gap_ev": 6.001, "bulk_modulus_gpa": 51.079, "shear_modulus_gpa": 25.039, "electronic_dielectric_constant": 2.538, "hse06_gap_between_levels_at_gamma_ev": 5.308, "failures": [], "structure_from_the_learned_potential": {"cubic_cell_side_angstrom": 11.334, "positions_angstrom": {"B": [[7.021, 1.424, 8.358], [5.401, 4.315, 0.902], [11.27, 4.45, 2.925], [5.602, 3.369, 5.0], [9.256, 0.748, 7.282], [10.961, 5.144, 9.335], [5.825, 5.96, 7.144], [3.973, 4.422, 6.763]], "O": [[2.289, 3.934, 0.69], [8.501, 10.618, 4.574], [8.867, 6.555, 7.257], [0.669, 5.478, 3.587], [0.973, 4.5, 9.788], [1.104, 0.08, 4.528], [4.201, 8.041, 1.604], [8.443, 7.836, 4.949], [3.902, 7.213, 4.272], [3.495, 5.526, 10.322], [3.425, 10.834, 9.693], [2.237, 9.842, 2.521], [9.441, 9.109, 9.358], [3.549, 8.486, 6.756], [4.537, 5.72, 6.693], [9.217, 2.015, 0.149], [10.421, 7.441, 1.173], [11.074, 3.217, 3.331], [9.773, 1.827, 6.696], [4.246, 8.358, 9.624], [3.209, 1.921, 10.574], [2.488, 9.255, 0.176], [6.567, 9.004, 3.64], [4.995, 5.173, 1.851], [10.621, 8.402, 7.089], [1.678, 8.906, 9.052], [1.818, 1.011, 8.35], [7.364, 2.693, 8.701], [1.907, 6.579, 5.791], [1.434, 3.916, 5.554], [7.923, 6.466, 1.988], [4.526, 10.685, 1.395], [10.201, 0.449, 1.952], [9.138, 10.684, 11.265], [4.413, 3.475, 5.88], [6.592, 4.277, 5.159], [2.606, 1.798, 1.975], [8.014, 9.052, 7.223], [5.463, 2.328, 4.172], [7.984, 0.558, 7.776], [4.832, 2.984, 0.8], [1.066, 0.441, 10.871], [5.781, 0.943, 8.596], [10.849, 4.803, 1.617], [0.036, 6.312, 8.487], [3.134, 4.154, 7.763], [10.287, 5.646, 10.568], [10.848, 5.8, 5.94], [6.392, 7.109, 6.506], [6.866, 9.858, 9.958], [1.29, 6.271, 0.335], [1.909, 8.982, 4.885], [10.167, 4.229, 8.659], [10.071, 10.893, 7.373], [6.411, 5.289, 8.117], [7.411, 0.57, 1.519], [3.671, 11.038, 4.505], [8.147, 8.235, 0.15], [9.05, 8.902, 2.622], [6.238, 4.615, 11.211]], "Si": [[11.018, 6.064, 0.601], [3.254, 2.574, 0.78], [8.797, 7.692, 1.568], [8.905, 0.658, 0.969], [2.951, 9.256, 9.946], [8.11, 9.207, 3.96], [2.995, 7.833, 5.399], [9.513, 9.426, 7.789], [0.944, 5.375, 5.231], [7.916, 7.618, 6.445], [3.507, 9.476, 1.481], [2.266, 0.705, 9.857], [2.087, 5.053, 10.841], [8.314, 9.527, 10.492], [10.503, 6.751, 7.21], [2.276, 10.387, 4.082]], "Sr": [[2.912, 6.237, 2.376], [0.79, 3.031, 7.694], [2.92, 2.107, 4.363], [5.491, 9.831, 7.916], [5.727, 0.427, 11.072], [10.213, 0.948, 4.296], [0.166, 2.278, 0.985], [8.344, 4.002, 6.893], [0.159, 9.94, 0.841], [2.717, 6.717, 8.279], [5.905, 0.032, 3.412], [8.435, 3.954, 10.497], [6.193, 6.492, 3.746], [1.375, 10.224, 7.079], [5.008, 3.522, 9.269], [5.676, 7.1, 11.277]]}}, "structure_relaxed_by_dft": {"cubic_cell_side_angstrom": 11.327, "positions_angstrom": {"B": [[7.007, 1.428, 8.357], [5.407, 4.313, 0.918], [11.254, 4.457, 2.915], [5.608, 3.366, 5.005], [9.242, 0.749, 7.273], [10.956, 5.145, 9.322], [5.806, 5.952, 7.127], [3.953, 4.413, 6.76]], "O": [[2.295, 3.928, 0.705], [8.501, 10.615, 4.596], [8.86, 6.544, 7.252], [0.674, 5.485, 3.573], [0.968, 4.486, 9.793], [1.119, 0.095, 4.539], [4.22, 8.041, 1.597], [8.453, 7.831, 4.939], [3.893, 7.212, 4.263], [3.502, 5.51, 10.323], [3.428, 10.828, 9.7], [2.241, 9.825, 2.53], [9.429, 9.088, 9.346], [3.549, 8.481, 6.756], [4.517, 5.712, 6.673], [9.232, 2.025, 0.139], [10.426, 7.449, 1.174], [11.046, 3.226, 3.328], [9.766, 1.83, 6.689], [4.244, 8.349, 9.627], [3.206, 1.921, 10.579], [2.483, 9.249, 0.185], [6.572, 9.001, 3.63], [4.988, 5.165, 1.87], [10.611, 8.395, 7.073], [1.674, 8.901, 9.05], [1.831, 1.013, 8.339], [7.361, 2.691, 8.723], [1.902, 6.576, 5.794], [1.449, 3.911, 5.535], [7.942, 6.453, 1.992], [4.513, 10.697, 1.393], [10.196, 0.446, 1.947], [9.137, 10.684, 11.244], [4.42, 3.454, 5.899], [6.593, 4.282, 5.176], [2.611, 1.793, 1.998], [7.998, 9.04, 7.21], [5.47, 2.332, 4.165], [7.962, 0.564, 7.757], [4.839, 2.978, 0.804], [1.068, 0.443, 10.868], [5.76, 0.95, 8.587], [10.84, 4.81, 1.604], [0.057, 6.302, 8.465], [3.109, 4.158, 7.763], [10.283, 5.673, 10.546], [10.836, 5.782, 5.924], [6.388, 7.086, 6.474], [6.859, 9.852, 9.945], [1.299, 6.27, 0.328], [1.899, 8.976, 4.891], [10.156, 4.233, 8.644], [10.054, 10.886, 7.375], [6.384, 5.295, 8.12], [7.408, 0.578, 1.499], [3.686, 11.01, 4.514], [8.145, 8.235, 0.158], [9.053, 8.911, 2.621], [6.237, 4.62, 11.215]], "Si": [[11.017, 6.074, 0.59], [3.261, 2.566, 0.798], [8.802, 7.694, 1.574], [8.907, 0.665, 0.954], [2.946, 9.249, 9.947], [8.117, 9.207, 3.962], [2.987, 7.826, 5.398], [9.499, 9.412, 7.778], [0.947, 5.373, 5.216], [7.909, 7.604, 6.429], [3.508, 9.473, 1.484], [2.272, 0.711, 9.853], [2.09, 5.038, 10.839], [8.311, 9.519, 10.484], [10.499, 6.739, 7.196], [2.28, 10.376, 4.089]], "Sr": [[2.914, 6.25, 2.364], [0.781, 3.027, 7.678], [2.933, 2.075, 4.398], [5.468, 9.828, 7.911], [5.718, 0.426, 11.057], [10.206, 0.973, 4.287], [0.176, 2.27, 0.995], [8.34, 3.987, 6.896], [0.159, 9.938, 0.849], [2.719, 6.713, 8.283], [5.906, 0.037, 3.389], [8.437, 3.974, 10.512], [6.185, 6.5, 3.728], [1.358, 10.224, 7.078], [5.001, 3.515, 9.271], [5.678, 7.093, 11.255]]}}, "run_times": ["melt and quench on the learned potential PET-MAD-S 1.6 (with VASP's single points, to correct its pressure), 6 runs (100 atoms): 6,769 to 8,503 s each on 4 vCPUs (AMD EPYC).", "r²SCAN+rVV10 relaxation in VASP, 6 runs (100 atoms): 274 to 1,514 s each on 16 vCPUs (AMD EPYC, Intel Xeon).", "r²SCAN response to a field in VASP, 4 runs (100 atoms): 873 to 2,638 s each on 16 vCPUs (AMD EPYC, Intel Xeon).", "r²SCAN+rVV10 force constants in VASP, 4 runs (100 atoms): 446 to 842 s each on 16 vCPUs (AMD EPYC, Intel Xeon).", "r²SCAN+rVV10 elastic constants in VASP, 6 runs (100 atoms): 1,023 to 1,268 s each on 16 vCPUs (AMD EPYC).", "HSE06 levels in VASP, 4 runs (100 atoms): 162 to 243 s each on 16 vCPUs (AMD EPYC, Intel Xeon).", "r²SCAN optical spectrum in VASP, 4 runs (100 atoms): 453 to 1,139 s each on 16 vCPUs (AMD EPYC, Intel Xeon)."]}